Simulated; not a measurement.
{"formula": "C22H14N8O14", "space_group": "P-1", "property": "refractive index and optical absorption", "method": {"name": "r²SCAN+rVV10 by independent particles, moved to HSE06's gap, without excitons, local fields, phonons or spin–orbit coupling", "program": "dft", "known_error": "In our tests on three crystals of molecules or rare-gas atoms the refractive index was 6 to 9% too high, partly because their relaxed cells are denser than the measured ones."}, "notes": ["Local fields, which are strong in a molecule or a molecular ion, would lower the index most along its bonds, and can halve the birefringence, though they hardly changed a carbonate's.", "The onsets rest on HSE06's gap, which is too narrow in such crystals, and leave out excitons, which lower a real edge and so take back much of that error, or reverse it. In our two tests, that gap lay 0.3 and 0.4 eV above the measured edge of absorption.", "Coordinates of k are in the reciprocal axes of the conventional cell.", "The remaining notes are on the crystal's structure and ground state.", "In a crystal of molecules, the gap in r²SCAN+rVV10 was typically 35 to 45% narrower than by G₀W₀ in our tests."], "structure": {"cell": {"a": 5.247, "b": 10.424, "c": 10.828, "alpha": 107.23, "beta": 92.96, "gamma": 95.33}, "sites": [["C", "2i", -0.0023, 0.2161, 0.0011], ["C", "2i", 0.0133, 0.1671, 0.4641], ["C", "2i", 0.0531, 0.5666, 0.8575], ["C", "2i", 0.082, 0.0652, 0.5152], ["C", "2i", 0.1378, 0.6711, 0.967], ["C", "2i", 0.1544, 0.4301, 0.2356], ["C", "2i", 0.1677, 0.2883, 0.4941], ["C", "2i", 0.2097, 0.2072, 0.0785], ["C", "2i", 0.2856, 0.3098, 0.192], ["C", "2i", 0.3095, 0.0912, 0.5965], ["C", "2i", 0.4607, 0.2127, 0.6204], ["H", "2i", 0.1224, 0.3722, 0.4604], ["H", "2i", 0.1573, 0.8449, 0.6005], ["H", "2i", 0.2988, 0.6633, 0.0302], ["H", "2i", 0.3171, 0.121, 0.0499], ["H", "2i", 0.3722, 0.0203, 0.6437], ["H", "2i", 0.3616, 0.7603, 0.318], ["H", "2i", 0.5102, 0.3962, 0.5907], ["O", "2i", 0.0463, 0.3364, 0.7828], ["O", "2i", 0.0622, 0.0192, 0.8471], ["O", "2i", 0.1982, 0.5176, 0.3432], ["O", "2i", 0.2826, 0.8879, 0.1776], ["O", "2i", 0.381, 0.6072, 0.6478], ["O", "2i", 0.4079, 0.4547, 0.8687], ["O", "2i", 0.425, 0.8206, 0.7541], ["N", "2i", 0.0788, 0.8911, 0.1175], ["N", "2i", 0.1781, 0.4449, 0.8338], ["N", "2i", 0.3881, 0.3064, 0.5682], ["N", "2i", 0.4946, 0.7068, 0.7319]], "relaxed_in": "r²SCAN+rVV10", "starting_structure": "a measured one from the Crystallography Open Database"}, "values": {"refractive_index_at_long_wavelengths": 1.96, "electronic_permittivity": 3.85, "refractive_index_at_589_nm": 2.12, "refractive_index_at_589_nm_by_polarisation": {"at 37° from c": 1.64, "at 32° from b": 2.26, "at 56° from c": 2.38}, "birefringence_at_long_wavelengths": 0.583, "birefringence_at_589_nm": 0.732, "abbe_number": 5.9, "onset_of_direct_absorption_at_1_per_μm_eV": 2.89, "onset_above_band_gap_eV": 0.07, "onset_of_direct_absorption_at_10_per_μm_eV": 2.93, "direct_absorption_at_589_nm_per_μm": 0, "efficiency_of_an_ideal_solar_cell_0.5_μm_thick_by_direct_absorption_percent": 5.8}, "ground_state": {"method": "r²SCAN+rVV10", "program": "dft", "energy_above_hull_meV_per_atom": 533, "magnetic_order": "none"}, "notes_on_the_results": {"notes": ["Every transition is moved up by 0.71 eV, which makes the least direct gap 2.89 eV, as in HSE06. The band gap in HSE06 is 2.82 eV, and without phonons nothing is absorbed between the two.", "The transition across r²SCAN+rVV10's least direct gap, at a point near k = (0.4, 0.28, 0.34), is weak: its Kane energy 2|p|²/m is 0.13 eV, as a mean over polarisations. The first transition at that point whose mean Kane energy is 1 eV or more lies 0.60 eV higher. But absorption is strong just above that gap, so the transition across the least direct gap doesn't describe the edge.", "The polarisations' onsets lie close together: their spread, from where one reaches 1 per μm to where all do, is 0.03 eV.", "Up to 10 eV, the mean ε₂, smoothed by 0.1 eV, has 5 peaks, of which the lowest in energy and the most prominent are 3.4 at 3.1 eV, 4.1 at 3.5 eV, 3.6 at 4.6 eV and 3.9 at 5.2 eV.", "Sunlight (AM1.5G) offers 3.0 mA/cm² above the band gap of 2.82 eV, of which a film 500 nm thick on a mirror, with no reflection at its front, absorbs 2.5 by direct transitions. With only the radiative loss of a perfect absorber with that gap, a film's efficiency would be 5.8%.", "The remaining notes are on the crystal's structure and ground state.", "Its volume ends 6% smaller than in the measured structure from which it began. The calculation leaves out thermal and zero-point expansion."]}, "run_times": {"this_property": ["HSE06 single point with band energies (58 atoms, 20 k-points, bands at 8 k-points): 45 s on 32 vCPUs (Intel Xeon).", "r²SCAN+rVV10 single point with independent-particle optics (58 atoms, 36 k-points, 18-point k-mesh for the optics, 251 bands, k·p interpolation between the k-points): 51 s on 16 vCPUs (Intel Xeon).", "r²SCAN+rVV10 single point with independent-particle optics (58 atoms, 36 k-points, 1 k-point for the optics, 75 empty bands): 45 s on 16 vCPUs (Intel Xeon).", "Together these used 50 vCPU-minutes."]}}